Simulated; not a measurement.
{"formula": "Bi(TeO3)F", "space_group": "P2_1/m", "property": "band gap under pressure", "method": {"name": "r²SCAN, from cells of slightly less and more volume with the shape and atoms relaxed, at 0 K", "program": "dft", "known_error": "In our tests of r²SCAN on nine mostly stiff crystals without moments, the gap's dE/d ln V was on average 1.0 eV from the measured one and its dE/dP 7 meV per GPa, though a soft crystal's error per GPa can be many times that."}, "notes": ["The slopes leave out spin–orbit coupling, which can change them.", "The remaining notes are on the crystal's structure and ground state.", "With spin–orbit coupling a gap in r²SCAN is usually too narrow, so it needn't be nearer the real one than the gap without."], "caution": "Some of these results are doubtful; see the notes after them.", "structure": {"cell": {"a": 4.567, "b": 7.241, "c": 6.779, "beta": 87.87}, "sites": [["Bi", "2e", 0.1035, 0.25, 0.1387], ["Te", "2e", 0.7941, 0.25, 0.6446], ["O", "2e", 0.114, 0.25, 0.4638], ["O", "4f", 0.0766, 0.5668, 0.1848], ["F", "2e", 0.6337, 0.25, 0.1998]], "relaxed_in": "r²SCAN", "starting_structure": "a calculated one, made by putting other elements into a structure from the Materials Project or the Crystallography Open Database and relaxing it with the learned potential PET-OMat"}, "values": {"gap_slope_with_pressure_meV_per_GPa": -62.2, "gap_slope_with_log_volume_eV": 1.58, "least_direct_gap_slope_with_log_volume_eV": 2.68, "hydrostatic_bulk_modulus_GPa": 25.4}, "ground_state": {"method": "r²SCAN", "program": "dft", "energy_above_hull_meV_per_atom": 35, "band_gap_eV": 3.59, "band_gap_with_spin_orbit_eV": 3.3, "magnetic_order": "none"}, "notes_on_the_results": {"notes": ["With 2% less and more volume (steps of 0.02 in ln V), and the shape and atoms relaxed, the pressure changes by +0.50 and −0.52 GPa, which is a bulk modulus of 25.4 GPa. Each 1% of volume changes a by 0.39%, b by 0.16% and c by 0.42%, and the angles too.", "The r²SCAN gap changes by −29 meV when squeezed and by +35 meV when stretched, so dE/d ln V is 1.58 eV and dE/dP is −62.2 meV per GPa.", "The least direct gap changes by −51 meV when squeezed and by +56 meV when stretched, so its dE/d ln V is 2.68 eV and its dE/dP is −105.7 meV per GPa.", "Its elastic constants didn't settle whether the structure is mechanically stable, and these results are for it with its symmetry kept.", "The remaining notes are on the crystal's structure and ground state.", "The crystal lies 35 meV per atom above another structure of this formula, one built by analogy with a form of BiSeO₃F, in space group Pca2_1.", "Without spin–orbit coupling, a wide gap in r²SCAN of an oxide of Bi is typically within about 10% of the measured edge of absorption."]}, "run_times": {"this_property": ["r²SCAN relaxation in a fixed cell, 9 runs (12 atoms, 200 k-points): from 8 s (4 steps) to 38 s (7 steps) on 16 vCPUs (AMD EPYC), summing to 2.8 min.", "r²SCAN single point with band energies, 3 runs (12 atoms, bands at 70 k-points): from 16 s (40 k-points) to 18 s (48 k-points) on 4 vCPUs (AMD EPYC), summing to 51 s.", "Together these used 47 vCPU-minutes."]}}